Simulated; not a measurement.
{"formula": "CaFeO2Cl", "space_group": "C2/m", "property": "relaxed structure and formation energy", "method": {"name": "r²SCAN+U (U = 2.5 eV on Fe)", "program": "dft", "known_error": "On oxides and halides with a U in our tests, it missed measured formation enthalpies by 0.03 eV per atom and volumes by 1% on average. Its competing phases and elements may have used any of our builds. Put on one zero, their energies agreed within 0.13 meV per atom in nine of ten, but about one magnetic run in fifty ended in another state."}, "notes": ["A learned potential took the relaxation's first steps, and DFT finished it. No distortion of lower symmetry was looked for, except any that an order of spins or orbitals brings, so the crystal may be unstable against one.", "The hull is built from a list of measured and predicted phases of these elements, in the same method. Most of those were relaxed by a learned potential and then loosely by DFT, which in a few left the potential's cell as it was.", "The energies of the metals with a U, and of O₂, F₂ and Cl₂, each have a shift that is fitted to measured formation enthalpies.", "A label such as O1 counts that element's sites, in the structure's order.", "The formation energy is relative to fcc Ca, Fe's fitted energy, O₂'s fitted energy and Cl₂'s fitted energy.", "Our list of phases has no other structure of this formula, so none was compared.", "Its gap is called direct or indirect in the zone of the magnetic cell, which is twice as large as the crystal's primitive cell and folds its bands.", "In our tests on oxides, the gap in r²SCAN with a U missed measured ones by 0.5 eV on average, and was about as often too wide as too narrow.", "r²SCAN+U can choose the wrong magnetic order, or give one to a crystal that really has none."], "structure": {"cell": {"a": 10.04, "b": 3.821, "c": 8.719, "beta": 103.37}, "sites": [["Ca", "4i", 0.1091, 0, 0.2932], ["Fe", "4i", 0.3632, 0, 1.0006], ["O", "4i", 0.1827, 0, 0.0536], ["O", "4i", 0.4754, 0, 0.8369], ["Cl", "4i", 0.1642, 0, 0.6256]], "relaxed_in": "r²SCAN+U (U = 2.5 eV on Fe)", "before_relaxation": {"source": "a measured one from the Crystallography Open Database", "space_group": "C2/m", "cell": {"a": 9.999, "b": 3.828, "c": 8.712, "beta": 103.53}, "sites": [["Ca", "4i", 0.1079, 0, 0.2935], ["Fe", "4i", 0.3628, 0, 0.9999], ["O", "4i", 0.1815, 0, 0.0539], ["O", "4i", 0.4747, 0, 0.8367], ["Cl", "4i", 0.1646, 0, 0.6245]]}}, "values": {"formation_energy_eV_per_atom": -2.366, "energy_above_hull_meV_per_atom": 0, "band_gap_eV": 2.72, "gap_is_direct": false, "least_direct_gap_eV": 2.74, "density_g_per_cm3": 3.33, "volume_Å3_per_atom": 16.27, "magnetic_order": "antiferromagnetic", "kind_of_order_is_decided_in_this_method": true, "net_moment_μB_per_formula_unit": 0.0, "dimensions_of_bonding": 3, "is_polar": false, "nearest_neighbours_Å": {"Fe–O": 1.89, "Ca–O": 2.28, "Ca–Cl": 2.82}, "neighbours": {"Ca": "3 O (2 at 2.28 and 1 at 2.37 Å) and 4 Cl (1 at 2.82, 2 at 2.93 and 1 at 2.99 Å)", "Fe": "5 O at 1.89 to 2.01 Å [FeO₅ square pyramid]", "O1": "3 Fe (1 at 1.97 and 2 at 2.00 Å) and 1 Ca at 2.37 Å", "O2": "2 Fe at 1.89 and 2.01 Å (90° apart) and 2 Ca at 2.28 Å", "Cl": "4 Ca (1 at 2.82, 2 at 2.93 and 1 at 2.99 Å)"}, "shortest_distances_of_other_pairs_Å": {"Fe–Fe": 2.75, "Ca–Fe": 3.26, "Ca–Ca": 3.82}, "lowest_mixture_of_other_formulas": [{"formula": "CaFe2O4", "space_group": "Pnma", "share_of_atoms": 0.7, "formation_energy_eV_per_atom": -2.192, "structure_is_from": "the Materials Project"}, {"formula": "CaCl2", "space_group": "Pbcn", "share_of_atoms": 0.3, "formation_energy_eV_per_atom": -2.724, "structure_is_from": "the Materials Project"}], "energy_above_that_mixture_meV_per_atom": -14}, "measured": ["Measured at an unlisted temperature: a = 9.999 Å, b = 3.828 Å, c = 8.712 Å and β = 103.53° (Parthé and Hu, Journal of Solid State Chemistry 174, 165, 2003; COD 1532061). The relaxed volume is 0.4% larger. In the measured cell, the relaxed fractional coordinates put every atom within 0.02 Å of its measured place.", "The measured magnetic order is antiferromagnetic, by magnetometry, on single crystals (Rendenbach et al., Zeitschrift für Naturforschung B, 2020).", "A real order can be non-collinear, or repeat over a longer distance than any of the few arrangements that are calculated.", "Measured: volume 16.21 Å³/atom (diffraction)."], "notes_on_the_results": {"notes": ["Through its 3 O and 4 Cl, Ca shares edges with 5 Ca and 2 Fe, and corners with 4 Ca and 3 Fe. Through its 5 O, Fe shares edges with 2 Ca and 3 Fe, and corners with 3 Ca and 2 Fe (Fe–O–Fe 146°).", "The relaxed crystal is itself among the listed phases, one from the Materials Project, and the Materials Project or the COD lists a sample in its space group.", "Occupations of the d shells' natural orbitals, out of 1 for each spin, with U = 2.5 eV on Fe: Fe, majority 1.00, 0.99 × 4 and minority 0.28, 0.22, 0.15, 0.13, 0.08."]}, "run_times": {"relaxation_and_ground_state": ["r²SCAN+U single point, 14 runs (spin-polarised): from 11 s (10 atoms, 60 k-points, light settings) to 22 s (10 atoms, 60 k-points) on 4 vCPUs (AMD EPYC), summing to 3.5 min.", "r²SCAN+U single point, 8 runs (spin-polarised): from 7 s (20 atoms, 30 k-points, light settings) to 27 s (20 atoms, 140 k-points) on 16 vCPUs (AMD EPYC), summing to 91 s.", "r²SCAN+U relaxation, 2 runs (spin-polarised, 6 steps): 9 s (10 atoms, 60 k-points) and 22 s (20 atoms, 36 k-points) on 16 vCPUs (AMD EPYC).", "r²SCAN+U single point (10 atoms, 60 k-points, light settings): 10 s on 4 vCPUs (AMD EPYC).", "r²SCAN+U single point with band energies, 2 runs (20 atoms, 140 k-points, spin-polarised): 32 s (bands at 16 k-points) and 42 s (bands at 115 k-points) on 16 vCPUs (AMD EPYC).", "Together these used 67 vCPU-minutes."]}}